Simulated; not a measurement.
{"formula": "SrMg2Pd3", "space_group": "P6/mmm", "property": "optical response and colour of a metal", "method": {"name": "r²SCAN", "program": "dft", "known_error": "In our tests on 21 metals, its reflectance near 633 nm missed the measured one by 4 percentage points in the median, but by 19 to 28 in copper, TiN and AuAl₂, and in an earlier test by 38 in VN."}, "notes": ["The spectrum is that of independent particles, without local fields or spin–orbit coupling. The free electrons' damping isn't calculated, but taken as 0.1 eV. The transitions between bands are smeared by 0.1 eV, and their lifetimes, which would smooth peaks and dips, are left out.", "A reflectance is a flat surface's at normal incidence, and the colour is that of its mirror reflection in daylight. They and ε are means over polarisations. The film is free-standing and has that mean ε, and the sunlight is AM1.5G. The sphere is far smaller than the wavelength, and a value for a range is a mean over photon energy.", "The lowest plasmon is taken as the first energy at which ε₁ rises through zero with an ε₂ under 2, or under 5 if that zero is sharp. The strongest peak of energy loss can lie far higher."], "structure": {"cell": {"a": 5.828, "c": 4.066}, "sites": [["Sr", "1a", 0, 0, 0], ["Mg", "2c", "1/3", "2/3", 0], ["Pd", "3g", 0.5, 0, 0.5]], "relaxed_in": "r²SCAN", "starting_structure": "a calculated one from the Alexandria database"}, "values": {"unscreened_plasma_energy_of_free_electrons_eV": 5.27, "least_unscreened_plasma_energy_over_polarisations_eV": 4.04, "polarisation_of_plasmon_and_onset": "along c", "lowest_plasmon_eV": 7.36, "interband_onset_eV": null, "reflectance_percent": {"450 nm": 56, "550 nm": 56, "633 nm": 70, "650 nm": 72}, "permittivity_at_633_nm": {"ε1": -11, "ε2": 10}, "interband_ε2": {"0.5 eV": 21, "0.75 eV": 13, "1 eV": 19, "1.25 eV": 36, "1.5 eV": 25, "2 eV": 9.4, "3 eV": 7.0, "5 eV": 4.2}, "plasmonic_quality_−ε1/ε2_at_633_nm": 1.1, "colour_CIELAB": {"L*": 81, "a*": 8, "b*": 3, "C*": 8}, "sunlight_absorbed_by_an_opaque_piece_percent": 32, "daylight_through_a_10_nm_film_percent": 40, "width_of_hyperbolic_range_eV": 0.0, "absorption_of_a_small_sphere_in_water_um2_per_um3": {"400 to 700 nm": 29, "700 to 1350 nm": 3.1}, "mean_interband_ε2_from_800_to_2500_nm": 23}, "ground_state": {"method": "r²SCAN", "program": "dft", "energy_above_hull_meV_per_atom": 74, "magnetic_order": "none"}, "notes_on_the_results": {"notes": ["The free electrons' plasma energy is 5.27 eV (4.0 across c and 7.1 along c). The plasmon is given for light polarised along c, where the crystal conducts best. That polarisation's ε₁ first rises through zero at 2.34 eV, but with an ε₂ of 7.1 that is too damped to count as a plasmon. The lowest zero that is sharp, or has little loss, is the plasmon at 7.36 eV. By axis, the lowest plasmons are: 6.81 eV (a zero at 0.74 eV is too damped) across c and 7.36 eV (a zero at 2.34 eV is too damped) along c.", "Up to 8 eV, the mean ε₂ of the transitions between bands has a local peak of 36 at 1.3 eV. For light polarised along c, the ε₂ of the transitions between bands is already over 1 at 0.3 eV, the lowest energy that is looked at, so no onset is given. A clear window, in which it stays under 1 just above the plasmon, is looked for only where the plasmon lies under 5 eV.", "At 633 nm, depending on the polarisation, it reflects 71% across c and 68% along c, a contrast of 4 points by the unrounded values.", "The absorption of a small sphere of it in water has no strong, clear peak between 0.5 and 5 eV, but rises to 90 μm² per μm³ by 5 eV. The sphere's plasmon needs ε₁ near −3.5 and a small ε₂.", "From 6.81 eV to 7.36 eV, ε₁ is negative for one polarisation and positive for another, and that is the widest of several such stretches. But to count as hyperbolic it has to be larger in size than ε₂ in both, and no such range is 0.05 eV wide. Within that stretch it comes nearest at 7.24 eV, where ε is 0.27 + 1.8i across c and −0.19 + 1.3i along c."]}, "run_times": {"this_property": ["r²SCAN single point with independent-particle optics (6 atoms, 704 k-points, 98 bands, k·p interpolation between the k-points): 50 s on 4 vCPUs (Intel Xeon)."]}}